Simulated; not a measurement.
{"formula": "K2ZrTe3O12", "space_group": "R-3m", "property": "spin–orbit splittings at the band edges", "method": {"name": "r²SCAN with spin–orbit coupling", "program": "dft", "known_error": "In our tests on 11 semiconductors with no atom heavier than tellurium, r²SCAN's split-off energies were typically 5% under the measured ones (in Carrier and Wei, arXiv:cond-mat/0403409), while its gaps are usually too narrow, and its spin splittings have had only one test against measurement (Sakano et al., arXiv:1205.3005)."}, "notes": ["The bands, and so the gap, were made self-consistent with spin–orbit coupling, with no atom moved.", "The crystal has an inversion, which with time reversal keeps every level twofold, so no band's spins are split.", "Coordinates of k are in the reciprocal axes of the conventional cell.", "The remaining notes are on the crystal's structure and ground state.", "The gap in r²SCAN is typically 20 to 30% too narrow, by our tests."], "values": {"r²SCAN_gap_without_the_coupling_eV": 2.53, "r²SCAN_gap_with_the_coupling_eV": 2.54, "valence_top_at": "near k = (0.17, 0, 1.42)", "conduction_bottom_at": "Γ", "valence_spin_splitting_meV": 0, "valence_spin_splitting_coefficient_α_eV_Å": 0, "conduction_spin_splitting_meV": 0, "conduction_spin_splitting_coefficient_α_eV_Å": 0}, "structure": {"cell": {"a": 7.216, "c": 18.129}, "sites": [["K", "6c", 0, 0, 0.3747], ["Zr", "3a", 0, 0, 0], ["Te", "9d", 0.5, 0, 0.5], ["O", "18h", 0.1319, 0.8681, 0.1877], ["O", "18h", 0.1354, 0.8646, 0.9342]], "relaxed_in": "r²SCAN", "starting_structure": "a calculated one from the Alexandria database"}, "ground_state": {"method": "r²SCAN", "program": "dft", "energy_above_hull_meV_per_atom": 0, "magnetic_order": "none"}, "notes_on_the_results": {"notes": ["Without the coupling, neither edge is a threefold level that lies clear of the other bands, so no split-off energy is given."]}, "run_times": {"this_property": ["r²SCAN+SOC single point with band energies (18 atoms, 50 k-points, with a search for the band edges over many further k-points): 21 s on 16 vCPUs (Intel Xeon)."]}}